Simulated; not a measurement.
{"formula": "Na8AuHg2", "space_group": "C2/m", "property": "Mössbauer parameters", "of": {"nucleus": "197Au"}, "method": {"name": "r²SCAN", "program": "dft", "known_error": "Those of linear gold(I) were 11 to 38% too small, and those of square-planar gold(III) up to 1.9 mm/s off, most of all where the measured one is near zero."}, "notes": ["Spin–orbit coupling is left out, which can move the gradients at and beside Au and Hg. In our tests it moved some heavy elements' by next to nothing, and Bi's in Bi₂Se₃ by over half.", "The line was fitted to shifts from −1.47 to +2.45 mm/s, so one outside that range may be further off."], "caution": "Some of these results are doubtful; see the notes after them.", "values": {"sites": {"Au": {"isomer_shift_mm_per_s": null, "quadrupole_splitting_mm_per_s": 0.3}}}, "structure": {"cell": {"a": 17.948, "b": 5.152, "c": 7.124, "beta": 110.32}, "sites": [["Na", "4i", 0.0975, 0, 0.4328], ["Na", "4i", 0.1575, 0, 0.9489], ["Na", "4i", 0.2982, 0, 0.718], ["Na", "4i", 0.4803, 0, 0.2146], ["Au", "2a", 0, 0, 0], ["Hg", "4i", 0.3207, 0, 0.3046]], "relaxed_in": "r²SCAN", "starting_structure": "a calculated one from the Alexandria database"}, "ground_state": {"method": "r²SCAN", "program": "dft", "energy_above_hull_meV_per_atom": 11, "magnetic_order": "none"}, "notes_on_the_results": {"notes": ["The parameters are for atoms at rest. Velocities are for the γ ray of 77.3 keV. The splitting has the sign of eQVzz, for the ground level's tabulated quadrupole moment Q of +547 mb (Stone, IAEA, INDC(NDS)-0833, 2021).", "At Au the isomer shift comes out as +6.66 mm/s.", "At Au, a coarser mesh of k-points changes the quadrupole splitting by 0.09 mm/s.", "So its gradient, in 10²¹ V/m², isn't given as a value: Vzz = +2.57 along c and η = 0.84.", "By Löwdin's projections in the DFT code, Au's d orbitals hold 9.92 electrons, and dxy + dx²−y² − (dxz + dyz)/2 − dz² is 0.00, with z along the axis of Vzz. These counts move charge from anions to cations, so they compare only between sites with like neighbours, and to about 0.03 electron. A positive imbalance makes Vzz more positive, but uneven p orbitals, which aren't counted, often outweigh it.", "The isomer shift is against a source in Pt, from the density at the nucleus by a straight line that is fitted to the measured shifts of 12 sites. It misses those by nearly a fifth of their range, so the shift isn't given as a value."]}, "run_times": {"this_property": ["r²SCAN single point with electric field gradients (11 atoms, 648 k-points): 3.0 min on 4 vCPUs (Intel Xeon).", "r²SCAN single point with electric field gradients on a coarser k-mesh as a check (11 atoms, 336 k-points): 78 s on 4 vCPUs (Intel Xeon).", "r²SCAN single point (11 atoms, 336 k-points): 19 s on 16 vCPUs (Intel Xeon).", "Together these used 22 vCPU-minutes."]}}